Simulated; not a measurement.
{"formula": "Ce3Pd3Bi4", "space_group": "I-43d", "property": "sound speeds, the Debye temperature, and rough estimates of the thermal conductivity", "method": {"name": "Christoffel's equation for sound, starting from the crystal as relaxed in r²SCAN+rVV10", "program": "dft", "run_in": "r²SCAN+rVV10", "by_quantity": ["Debye temperature, longitudinal speed of sound, transverse speed of sound: r²SCAN+rVV10, from the elastic constants"], "in_general": "The elastic constants, from strained cells in the ground state's own method, give the speeds and the Debye temperature. Cahill's model gives the conductivity of a glass, and Slack's formula a rough one for the crystal, with no scattering calculated and the anharmonicity guessed from Poisson's ratio. In our test on 51 measured crystals, with r²SCAN's elastic constants, Slack's was typically off by a factor of 2.6, either way. The ground state's own program gives the stresses. Our own scripts fit the elastic constants to them, and apply the published formulas."}, "caution": "Some of these results are doubtful; see the notes after them.", "values": {"longitudinal_sound_speed_of_a_polycrystal_in_km/s": 3.27, "shear_sound_speed_of_a_polycrystal_in_km/s": 1.65, "Debye_mean_of_the_sound_speeds_in_km/s": 1.85, "highest_sound_speed_in_any_direction_in_km/s": 3.29, "lowest_sound_speed_in_any_direction_in_km/s": 1.63, "acoustic_impedance_of_a_polycrystal_in_MRayl": 33.9, "Debye_temperature_from_the_elastic_constants_in_K": 188, "least_lattice_thermal_conductivity_at_300_K_by_Cahill's_model_in_W/(m_K)": 0.41, "lattice_thermal_conductivity_at_300_K_by_Slack's_formula_in_W/(m_K)": null}, "structure": {"cell": {"a": 10.039}, "sites": [["Ce", "12a", 0.375, 0, 0.25], ["Pd", "12b", 0.875, 0, 0.25], ["Bi", "16c", 0.0843, 0.0843, 0.0843]], "relaxed_in": "r²SCAN+rVV10", "starting_structure": "a calculated one from the Materials Project"}, "notes_on_the_results": {"notes": ["Sound, from the elastic constants by the DFT code's r²SCAN+rVV10: in a polycrystal 3.27 km/s lengthwise and 1.65 in shear, from a bulk modulus of 73.3 GPa, a shear modulus of 28.1 GPa and a density of 10.34 g/cm³. Its acoustic impedance is 33.9 MRayl.", "The three waves' speeds in km/s are 3.29, 1.63 and 1.63 along a. Over all directions they range from 1.63 to 3.29.", "Debye temperature: 188 K, from a mean speed of 1.85 km/s, which is over the single crystal's directions and weights the slowest waves most.", "Cahill's model gives 0.41 W/(m K) at 300 K for the conductivity that its lattice would have as a glass, which is roughly the least that it could have.", "In r²SCAN+rVV10 it is a metal, whose electrons carry and scatter heat, so Slack's estimate is left out.", "The constants are rough, as the moments change abruptly under strain."], "on_the_method": {"caveats": ["The constants are rough, as the moments change abruptly under strain.", "Its ground state is ferrimagnetic by opposed spins, unequal in size or number, on sites that are all alike in the starting structure."]}}, "run_times": {"this_calculation": ["r²SCAN+rVV10 relaxation in a fixed cell for the elastic constants, with its SCF unconverged, 7 runs (20 atoms, 6×6×6 k-mesh, spin-polarised): 15 to 96 min each on 16 vCPUs, summing to 5.7 h.", "r²SCAN+rVV10 relaxation in a fixed cell for the elastic constants, 9 runs (20 atoms, 6×6×6 k-mesh, spin-polarised): from 26 min (4 steps) to 5.0 h (5 steps) on 16 vCPUs, summing to 18 h.", "Together these used 379 vCPU-hours."]}}